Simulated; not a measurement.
{"formula": "TmCuPb", "space_group": "P6_3mc", "property": "Seebeck coefficient against doping and temperature", "of": {"carriers": "holes"}, "method": {"name": "Boltzmann equation at a constant relaxation time, on HSE06's bands without spin–orbit coupling, as our own script fitted them to its levels and r²SCAN's", "program": "Our DFT code and BoltzTraP2 26.3.1", "known_error": "In our tests on five undoped semimetals at 300 K, it had the wrong sign in two, and missed the measured coefficients by 8 to 79 μV/K, while it gave another, Fe₂VAl, a false gap of about 1 eV. In later tests with our DFT code on ScAs and WSi₂, whose bands overlap by over 1 eV, it had the right signs, and missed their small coefficients by up to 7 μV/K. Our only test on a doped crystal whose bands overlap by over 0.1 eV in r²SCAN was Cu₃SbSe₄, which is really a semiconductor, and there it missed measured coefficients by up to 370 μV/K. Those tests were with spin–orbit coupling."}, "notes": ["Each mass is that of one parabolic band with as many holes and the same conductivity or Seebeck coefficient. Those are of the holes alone, and count the undoped crystal's own among them. The Seebeck mass is null where no such band was found.", "The values without an axis are for grains of all orientations side by side.", "While one sign of carrier conducts, the coefficient depends on how the relaxation time changes with energy, and not on its length. The second set of values has scattering in proportion to the density of states, which in doped crystals missed measurements by more, nearly always falling short, and sometimes had the wrong sign. Among undoped semimetals it had the measured sign in CoSi, NbP, NbAs, TaAs and ScAs, but on r²SCAN's bands not in Fe₂VAl.", "Doping only moves the Fermi level in the static crystal's bands, which is crude at 10²¹ per cm³. Phonon drag and polarons are left out, and whether the crystal can be so doped or so heated isn't calculated.", "The remaining notes are on the crystal's structure and ground state.", "A real form can lie above another if it is made at high pressure or temperature. DFT can also misrank two forms, as r²SCAN puts rutile above anatase, and hcp Co above bcc.", "Tm is calculated as trivalent, with its 4f electrons held in the core, so their moment and levels are left out. Its PAW file is pslibrary's, regenerated with an added f projector that was set by agreement with VASP.", "The ground state's values with spin–orbit coupling are our DFT code's without it, plus the changes that VASP finds in r²SCAN, since our DFT code can't add it with our PAW files that hold 4f electrons in the core."], "caution": "Some of these results are doubtful; see the notes after them.", "values": {"net_doping_per_cm3": [1e+18, 1e+19, 1e+20, 1e+21], "seebeck_coefficient_microvolt_per_K": {"300 K": [-10, -10, -10, 0], "600 K": [-19, -19, -19, 0], "900 K": [-26, -26, -25, 1]}, "seebeck_coefficient_with_scattering_by_density_of_states_microvolt_per_K": {"300 K": [4, 4, 4, -11], "600 K": [9, 9, 10, -13], "900 K": [13, 13, 12, -11]}, "seebeck_coefficient_by_axis_microvolt_per_K": {"a": {"300 K": [-10, -10, -10, -2], "600 K": [-19, -19, -19, -5], "900 K": [-27, -27, -26, -6]}, "c": {"300 K": [-9, -9, -9, 10], "600 K": [-17, -17, -16, 20], "900 K": [-23, -23, -20, 29]}}, "conductivity_over_relaxation_time_1e18_per_ohm_m_s": {"300 K": [120, 120, 110, 88], "600 K": [120, 120, 110, 91], "900 K": [120, 120, 110, 96]}, "conductivity_over_relaxation_time_by_axis_1e18_per_ohm_m_s": {"a": {"300 K": [150, 150, 140, 110], "600 K": [150, 150, 140, 110], "900 K": [150, 150, 140, 120]}, "c": {"300 K": [54, 54, 53, 49], "600 K": [55, 55, 53, 52], "900 K": [56, 56, 55, 56]}}, "undoped_seebeck_coefficient_microvolt_per_K": {"300 K": -10, "600 K": -19, "900 K": -26}, "undoped_seebeck_coefficient_with_scattering_by_density_of_states_microvolt_per_K": {"300 K": 4, "600 K": 9, "900 K": 13}, "undoped_seebeck_coefficient_by_axis_microvolt_per_K": {"a": {"300 K": -10, "600 K": -19, "900 K": -27}, "c": {"300 K": -9, "600 K": -17, "900 K": -23}}, "undoped_conductivity_over_relaxation_time_1e18_per_ohm_m_s": {"300 K": 120, "600 K": 120, "900 K": 120}, "undoped_conductivity_over_relaxation_time_by_axis_1e18_per_ohm_m_s": {"a": {"300 K": 150, "600 K": 150, "900 K": 150}, "c": {"300 K": 54, "600 K": 55, "900 K": 56}}, "undoped_carriers_of_each_sign_per_cm3": {"300 K": 5.3e+20, "600 K": 5.4e+20, "900 K": 5.8e+20}, "fermi_level_below_the_valence_band_top_eV": {"300 K": [1.0, 1.0, 1.02, 1.28], "600 K": [1.01, 1.01, 1.03, 1.27], "900 K": [1.02, 1.02, 1.04, 1.27]}, "conductivity_mass_in_electron_masses": {"300 K": [0.22, 0.22, 0.23, 0.33], "600 K": [0.23, 0.23, 0.23, 0.34], "900 K": [0.24, 0.24, 0.24, 0.35]}, "seebeck_mass_in_electron_masses": {"300 K": [0.22, 0.22, 0.21, null], "600 K": [0.21, 0.21, 0.21, 0.19], "900 K": [0.21, 0.21, 0.21, 0.26]}, "highest_power_factor_over_relaxation_time_1e10_W_per_m_K2_s": {"900 K": 0.013}, "doping_at_that_power_factor_per_cm3": {"900 K": 1e+21}, "seebeck_coefficient_at_that_power_factor_microvolt_per_K": {"900 K": 1}, "overlap_of_these_bands_eV": 1.27}, "structure": {"cell": {"a": 4.533, "c": 7.281}, "sites": [["Tm", "2a", 0, 0, 0], ["Cu", "2b", "1/3", "2/3", 0.1648], ["Pb", "2b", "1/3", "2/3", 0.7692]], "relaxed_in": "r²SCAN", "starting_structure": "a calculated one from the Materials Project"}, "ground_state": {"method": "r²SCAN", "program": "our DFT code", "energy_above_hull_meV_per_atom": 30, "magnetic_order_without_4f_moments": "none"}, "notes_on_the_results": {"notes": ["The bands are r²SCAN's, corrected by a fit to HSE06's own levels at 58 k-points. Near the edges the fit misses a point that is left out of it by about 5 meV, on average.", "The bands have an overlap of 1.27 eV, against an overlap of 1.07 eV in r²SCAN. A narrow gap or an overlap can change much with the method, and these results with it. The 4f electrons of Tm are held in the core. That leaves out their moments, which would scatter the carriers, and their levels, which may lie in the gap and trap them.", "Within 0.3 eV of their top, the valence bands have maxima at a point near k = (0, 0, 0.12) (2 valleys, shared by 2 bands). Here k is in the reciprocal axes of the conventional cell. Valleys with a barrier of under 15 meV between them count as one.", "These bands leave out spin–orbit coupling, which our DFT code can't give with the PAW files that we made to hold 4f in the core. It would change the coefficient wherever it splits or moves a band's edge, and may well split the holes', which several bands share. In VASP's r²SCAN, the bands have an overlap of 1.06 eV with it, and an overlap of 1.07 eV without.", "BoltzTraP2 interpolated the bands from 669 k-points that symmetry leaves distinct, and misses further points in and around the overlap by about 3 meV.", "If the real crystal has a gap, even HSE06 may leave it too narrow or closed, since the structure was relaxed without one, which can move the bonds that set it.", "The undoped crystal's own electrons and holes change the coefficient by 10 μV/K or more up to 10²⁰ per cm³ at 300 K, up to 10²¹ at 600 K and up to 10²¹ at 900 K, and the second set's often at heavier doping and lower temperature too. Those values, of which some even have their sign reversed, hang on the overlap, and on giving electrons and holes the same relaxation time.", "The undoped values hang on the overlap, and the coefficient above all on the assumption that electrons and holes have the same relaxation time. At 300, 600 and 900 K the two sets disagree even in its sign, so the bands alone don't settle it.", "The highest power factor is sought among the dopings of 10¹⁷ to 10²¹ per cm³ that give the coefficient the carriers' own sign, and leave the Fermi level within 0.5 eV of the overlap. At 900 K it is still rising at one of those limits. At 300 and 600 K there is no such doping. At 900 K its coefficient is under 100 μV/K in size, so the carriers' own conduction of heat would leave a poor thermoelectric.", "The remaining notes are on the crystal's structure and ground state.", "The crystal lies 30 meV per atom above another structure of this formula, one from OQMD in space group F-43m."]}, "run_times": {"this_property": ["Our DFT code, r²SCAN single point with band energies, 7 runs (6 atoms, 486 k-points): from 13 s (bands at 3 k-points) to 31 s (bands at 246 k-points) on 4 vCPUs (AMD EPYC), summing to 2.5 min.", "Gaussian-process model of a hybrid's correction to the bands, 3 runs: 1 to 2 s each on 4 vCPUs (AMD EPYC), summing to 4 s.", "Our DFT code, HSE06 single point with band energies, 2 runs (6 atoms, 75 k-points, light settings): 2.6 min (bands at 20 k-points) and 2.8 min (bands at 28 k-points) on 16 vCPUs (AMD EPYC).", "BoltzTraP2, band interpolation and Boltzmann transport (6 atoms, 11 bands, 669 irreducible k-points): 31 s on 4 vCPUs (AMD EPYC).", "BoltzTraP2, band interpolation and search for valleys (6 atoms, 11 bands, 669 irreducible k-points): 25 s on 4 vCPUs (AMD EPYC).", "Together these used 1.7 vCPU-hours."]}}